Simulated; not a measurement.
{"formula": "PtP2", "space_group": "Pa-3", "property": "point defect", "of": {"defect": "P vacancy"}, "method": {"name": "DD-RSH-CAM supercell at one k-point, with the atoms held where r²SCAN left them after a search in PBEsol, and corrected for its size", "program": "VASP 6.6.1, with our DFT code for the band gap and the permittivities, our DFT code for the step to the valence-band top, our DFT code for the search for higher spins, and pydefect 0.10.1 for the correction", "known_error": "This sort of defect wasn't checked systematically, but donors' levels deeper than 0.1 eV were 0.4 eV from measured ones on average, and anion vacancies' 0.2 eV. Any check of this hybrid's levels against measurement, here or in the notes, used r²SCAN's step from the supercell's highest filled level to the valence-band top. None was repeated with the hybrid's own step, which is used here. That step is calculated in our DFT code, and is taken to be the same in VASP."}, "notes": ["The remaining notes are on the crystal's structure and ground state.", "The gap in r²SCAN is typically 20 to 30% too narrow, by our tests."], "caution": "Some of these results are doubtful; see the notes after them.", "values": {"host_band_gap_eV": 1.39, "stable_charges": [1, 0, -1, -2, -3], "transition_levels": [{"charges": "+1/0", "above_valence_band_eV": 0.3, "below_conduction_band_eV": 1.09}, {"charges": "0/-1", "above_valence_band_eV": 0.6, "below_conduction_band_eV": 0.79}, {"charges": "-1/-2", "above_valence_band_eV": 0.9, "below_conduction_band_eV": 0.48}, {"charges": "-2/-3", "above_valence_band_eV": 1.12, "below_conduction_band_eV": 0.27}]}, "structure": {"cell": {"a": 5.725}, "sites": [["Pt", "4a", 0, 0, 0], ["P", "8c", 0.39, 0.39, 0.39]], "relaxed_in": "r²SCAN", "starting_structure": "a measured one from the Crystallography Open Database"}, "ground_state": {"method": "r²SCAN", "program": "our DFT code", "energy_above_hull_meV_per_atom": 0, "magnetic_order": "none"}, "notes_on_the_results": {"notes": ["Charges from +3 to −3 were calculated, in a supercell of 48 atoms whose images lie 9.9 Å apart. There, at one mean-value k-point, away from Γ, VASP relaxed 22 defect structures with PBEsol, and then, with r²SCAN, the best at each charge that the defect held. A relaxation stops, often at its first step in the second functional, once it is predicted to gain under 4 meV more in the first or 8 meV in the second, and that gain is counted. One that runs out of steps may have up to 50 meV left. The size correction (after Kumagai and Oba) uses a static permittivity of 19.9.", "VASP then ran DD-RSH-CAM on six of the defect's structures and on the perfect cell, with the atoms held. Those are the states that were stable in r²SCAN or might become so, and the hybrid hasn't tested any other charge. The valence-band top is the perfect cell's highest level, moved by DD-RSH-CAM's own step from its k-point to the true top, and the gap of 1.4 eV is DD-RSH-CAM's by our DFT code. These values leave out spin–orbit coupling, which hardly changes the ground state's gap. The step from the perfect cell's highest filled level to the valence-band top is 0.64 eV, by two DD-RSH-CAM runs in our DFT code on r²SCAN's structures: the perfect supercell at its one k-point, and the crystal's own cell on a k-mesh. Having only one k-point shifts that level, usually downwards through the exact exchange, and counting the step from it cancels that error. DD-RSH-CAM's share of exact exchange falls from 100% at short range to 6% at long range, which is the inverse of the crystal's electronic permittivity, and is half way between at 0.3 Å. Where a band edge is made of d levels whose shell isn't full, DD-RSH-CAM's gap can be far too wide: by 1 to 3 eV in the monoxides from MnO to NiO (Liu et al., 2020, J. Phys.: Condens. Matter 32, 015502). In our tests it is 0.7 eV too wide in TiO₂, whose shell is empty, and in LiCoO₂, whose cobalt has no moment, it is 6.5 eV where HSE06 gives 4.2.", "As the Fermi level rises through the gap, the defect's charge goes from +1 to 0, then −1, then −2, then −3. (+1/0) lies 0.30 eV above the valence-band top and 1.09 eV below the conduction-band bottom. (0/−1) lies 0.60 eV above the valence-band top and 0.79 eV below the conduction-band bottom. (−1/−2) lies 0.90 eV above the valence-band top and 0.48 eV below the conduction-band bottom. (−2/−3) lies 1.12 eV above the valence-band top and 0.27 eV below the conduction-band bottom.", "Counting from the valence-band top, the study from r²SCAN's energies, in HSE06's gap of 1.7 eV, has (+1/0) at 0.55 eV; (0/−1) at 0.89 eV; (−1/−2) at 1.19 eV; (−2/−3) at 1.44 eV. That puts (+1/0) 1.13 eV, (0/−1) 0.79 eV, (−1/−2) 0.49 eV and (−2/−3) 0.24 eV below HSE06's conduction-band bottom.", "At a charge of +1, its nearest P (at first 2.18 Å away) moves about 0.35 Å inwards, and its 3 nearest Pt (at first 2.40 Å away) move about 0.05 Å outwards. At a charge of 0, with one unpaired electron and 30% of the atoms' spin on one Pt, its nearest P (at first 2.18 Å away) moves about 0.3 Å inwards, and its 3 nearest Pt (at first 2.40 Å away) move about 0.05 Å outwards. At a charge of −1, its nearest P (at first 2.18 Å away) moves about 0.3 Å inwards, and its 3 nearest Pt (at first 2.40 Å away) move about 0.05 Å outwards. At a charge of −2, with one unpaired electron and 68% of the atoms' spin on three Pt and two P, its nearest P (at first 2.18 Å away) moves about 0.3 Å inwards, and its 3 nearest Pt (at first 2.40 Å away) move about 0.05 Å outwards. At a charge of −3, with two unpaired electrons and 53% of the atoms' spin on three Pt and one P, its nearest P (at first 2.18 Å away) moves about 0.3 Å inwards, and its 3 nearest Pt (at first 2.40 Å away) move about 0.05 Å outwards.", "Where a closed shell's last filled and first empty orbitals lay close in energy and were at least partly localised, our DFT code relaxed it in r²SCAN both without spin and as a triplet. For the charge of −1, where they lay 0.31 eV apart, the triplet lies 0.08 eV higher than the closed shell. So the spin at −1 is unsure in r²SCAN. Our DFT code then ran DD-RSH-CAM on both spins, each held at its own structure in r²SCAN. In DD-RSH-CAM the triplet at −1 is 0.12 eV higher than the closed shell. That is too near for DD-RSH-CAM to settle the spin. No state with opposed spins and no net moment was sought.", "That near the conduction-band bottom, and at so high a charge, (−2/−3) may not lie in the gap at all, given the error of the correction for the cell's size.", "Each charge's spin was chosen at a k-point that splits degenerate levels, and in PBEsol unless another came close there or a triplet was run as above, so a higher one may be the true one.", "In r²SCAN another spin lay about as low at a charge of −2. The hybrid wasn't run with that spin, so such a charge may be more stable than it seems here.", "The charge −2 is stable by only 0.11 eV, which is within this method's error, so it may not be stable at all.", "The remaining notes are on the crystal's structure and ground state.", "Learned potentials relaxed some other structures of this formula and put them higher, and DFT didn't calculate them, so one may still be lower."]}, "run_times": {"this_property": ["Our DFT code, r²SCAN DFPT permittivity and Born charges with their ground state (12 atoms, 5×5×5 k-mesh, 8×8×8 k-mesh for the density and further k-points of its own for the field's response): 30 s on 16 vCPUs (AMD EPYC).", "Our DFT code, RPA@r²SCAN dielectric matrix at one q-point with its ground state (12 atoms, 4 k-points, 783 empty bands, 150 eV screening cutoff): 12 s on 16 vCPUs (AMD EPYC).", "Our DFT code, DD-RSH-CAM single point (12 atoms, 5×5×5 k-mesh): 31 s on 16 vCPUs (AMD EPYC).", "Our DFT code, DD-RSH-CAM's screened stand-in single point with band energies (12 atoms, 5×5×5 k-mesh, bands at 4 k-points): 1.7 min on 16 vCPUs (AMD EPYC).", "Our DFT code, r²SCAN single point (12 atoms, 54 k-points): 6 s on 4 vCPUs (AMD EPYC).", "Our DFT code, HSE06 single point with band energies (12 atoms, 5×5×5 k-mesh, bands at 4 k-points): 63 s on 16 vCPUs (AMD EPYC).", "Our DFT code, r²SCAN single point with band energies (12 atoms, 5×5×5 k-mesh, bands at 4 k-points): 5 s on 4 vCPUs (AMD EPYC).", "Our DFT code, r²SCAN DFPT Γ-point phonons, permittivity and Born charges with their ground state (12 atoms, 5×5×5 k-mesh, 8×8×8 k-mesh for the density and further k-points of its own for the field's response): 48 s on 16 vCPUs (AMD EPYC).", "pydefect, finite-size charge corrections, 35 runs: 1 to 4 s each on 4 vCPUs, summing to 80 s.", "Our DFT code, r²SCAN relaxation of a supercell's atoms, to compare its spins, 2 runs (47 atoms, 1 k-point): 61 s (2 steps) and 3.3 min (spin-polarised, 5 steps) on 4 vCPUs (Intel Xeon).", "Our DFT code, DD-RSH-CAM single point of a supercell, to compare its spins, 2 runs (47 atoms, 1 k-point): 41 s and 96 s (spin-polarised) on 4 vCPUs (Intel Xeon).", "Our DFT code, DD-RSH-CAM single point of the perfect supercell for the step to the valence-band top (48 atoms, 1 k-point): 9 s on 16 vCPUs (Intel Xeon).", "Our DFT code, DD-RSH-CAM single point with band edges for the step to the valence-band top (12 atoms, 125 k-points): 17 s on 16 vCPUs (Intel Xeon).", "Its runs, timed or not, include those on the perfect crystal, and the semilocal search for the defect's structures."]}}